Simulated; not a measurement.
{"formula": "C10H12N4O5S2Zn", "space_group": "C2/c", "property": "electric field gradients and quadrupole couplings", "method": {"name": "r²SCAN+rVV10", "program": "dft", "known_error": "In our tests on 74 crystals, 83 quadrupole couplings of various elements lay typically 10% from the measured ones, and within 25% four times in five, though small ones can be far off."}, "notes": ["The gradients are for atoms at rest. Vzz is the tensor's principal value of largest size. A coupling is the size of eQVzz/h, for the isotope's tabulated quadrupole moment Q (Stone, IAEA, INDC(NDS)-0833, 2021). A site's number counts its element's sites in the structure's order.", "Our tests had no ²H, and no ¹⁴N in a molecule. Where water or a CH₃, NH₃ or NH₄ group turns, a measured coupling is an average, and can be far smaller.", "The remaining notes are on the crystal's structure and ground state.", "In a crystal of molecules, the gap in r²SCAN+rVV10 was typically 35 to 45% narrower than by G₀W₀ in our tests."], "caution": "Some of these results are doubtful; see the notes after them.", "structure": {"cell": {"a": 11.671, "b": 9.589, "c": 12.342, "beta": 91.92}, "sites": [["Zn", "4e", 0, 0.2122, 0.25], ["C", "8f", 0.01, 0.2106, 0.4905], ["C", "8f", 0.1439, 0.0933, 0.0748], ["C", "8f", 0.176, 0.1065, 0.9711], ["C", "8f", 0.2128, 0.0216, 0.1619], ["C", "8f", 0.2451, 0.1119, 0.2597], ["O", "4e", 0, 0.4182, 0.25], ["O", "8f", 0.1635, 0.4153, 0.6881], ["O", "8f", 0.1776, 0.2083, 0.2864], ["N", "8f", 0.039, 0.1528, 0.0974], ["N", "8f", 0.1117, 0.2732, 0.4942], ["H", "8f", 0.0647, 0.4781, 0.2286], ["H", "8f", 0.1397, 0.3231, 0.5636], ["H", "8f", 0.1593, 0.2665, 0.4268], ["H", "8f", 0.1645, 0.0675, 0.6932], ["H", "8f", 0.2091, 0.4791, 0.3709], ["H", "8f", 0.2541, 0.0714, 0.9355], ["S", "8f", 0.0727, 0.196, 0.8951]], "relaxed_in": "r²SCAN+rVV10", "starting_structure": "a measured one from the Crystallography Open Database"}, "values": {"sites": {"Zn": {"Vzz_1e21_V_per_m2": -5.23, "asymmetry": 0.35, "isotope": "67Zn", "quadrupole_coupling_size_MHz": 15.4, "highest_NQR_line_MHz": 4.52}, "C1": {"Vzz_1e21_V_per_m2": -1.53, "asymmetry": 0.89}, "C2": {"Vzz_1e21_V_per_m2": -1.97, "asymmetry": 0.12}, "C3": {"Vzz_1e21_V_per_m2": 2.18, "asymmetry": 0.68}, "C4": {"Vzz_1e21_V_per_m2": -0.77, "asymmetry": 0.93}, "C5": {"Vzz_1e21_V_per_m2": 3.99, "asymmetry": 0.31}, "O1": {"Vzz_1e21_V_per_m2": -13.7, "asymmetry": 0.51, "isotope": "17O", "quadrupole_coupling_size_MHz": 8.46, "highest_NQR_line_MHz": 2.42}, "O2": {"Vzz_1e21_V_per_m2": -11.9, "asymmetry": 0.63, "isotope": "17O", "quadrupole_coupling_size_MHz": 7.36, "highest_NQR_line_MHz": 2.07}, "O3": {"Vzz_1e21_V_per_m2": -11.6, "asymmetry": 0.73, "isotope": "17O", "quadrupole_coupling_size_MHz": 7.19, "highest_NQR_line_MHz": 1.99}, "N1": {"Vzz_1e21_V_per_m2": 4.95, "asymmetry": 0.33, "Vzz_axis": "at 31° to its shortest bond (to C)", "isotope": "14N", "quadrupole_coupling_size_MHz": 2.45, "highest_NQR_line_MHz": 2.04}, "N2": {"Vzz_1e21_V_per_m2": -7.37, "asymmetry": 0.5, "Vzz_axis": "at 90° to the line to its nearest atom, an H", "isotope": "14N", "quadrupole_coupling_size_MHz": 3.64, "highest_NQR_line_MHz": 3.18}, "H1": {"Vzz_1e21_V_per_m2": 2.91, "asymmetry": 0.15, "isotope": "2H", "quadrupole_coupling_size_MHz": 0.201, "highest_NQR_line_MHz": 0.158}, "H2": {"Vzz_1e21_V_per_m2": 2.86, "asymmetry": 0.22, "isotope": "2H", "quadrupole_coupling_size_MHz": 0.197, "highest_NQR_line_MHz": 0.159}, "H3": {"Vzz_1e21_V_per_m2": 3.14, "asymmetry": 0.18, "isotope": "2H", "quadrupole_coupling_size_MHz": 0.217, "highest_NQR_line_MHz": 0.173}, "H4": {"Vzz_1e21_V_per_m2": 2.66, "asymmetry": 0.03, "isotope": "2H", "quadrupole_coupling_size_MHz": 0.184, "highest_NQR_line_MHz": 0.139}, "H5": {"Vzz_1e21_V_per_m2": 2.76, "asymmetry": 0.05, "isotope": "2H", "quadrupole_coupling_size_MHz": 0.191, "highest_NQR_line_MHz": 0.145}, "H6": {"Vzz_1e21_V_per_m2": 2.92, "asymmetry": 0.11, "isotope": "2H", "quadrupole_coupling_size_MHz": 0.202, "highest_NQR_line_MHz": 0.157}, "S": {"Vzz_1e21_V_per_m2": 17.9, "asymmetry": 0.83, "isotope": "33S", "quadrupole_coupling_size_MHz": 30.0, "highest_NQR_line_MHz": 16.6}}}, "ground_state": {"method": "r²SCAN+rVV10", "program": "dft", "energy_above_hull_meV_per_atom": 168, "magnetic_order": "none"}, "notes_on_the_results": {"notes": ["By Löwdin's projections, N1's p orbital along the axis of Vzz holds 1.14 electrons, and the two across it 1.47 each on average; N2's p orbital along the axis of Vzz holds 1.66 electrons, and the two across it 1.29 each on average. These counts move charge from anions to cations, so they compare only between sites with like neighbours, and to about 0.03 electron. In our tests such counts followed large changes of a gradient, but not always those of about 10%.", "Where the asymmetry is near 1, Vzz's sign and axis say little."]}, "run_times": {"this_property": ["r²SCAN+rVV10 single point with electric field gradients (68 atoms, 75 k-points): 24 s on 16 vCPUs (Intel Xeon).", "r²SCAN+rVV10 single point (68 atoms, 75 k-points): 79 s on 16 vCPUs (Intel Xeon).", "Together these used 27 vCPU-minutes."]}}